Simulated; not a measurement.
{"formula": "Eu3CdO", "space_group": "Pm-3m", "property": "Mössbauer parameters", "of": {"nucleus": "151Eu"}, "method": {"name": "r²SCAN+rVV10", "program": "dft", "known_error": "In our tests its isomer shifts missed 26 measured ones by 1.3 mm/s on average, of a range of 14."}, "notes": ["The parameters are for atoms at rest. Velocities are for the γ ray of 21.54 keV. The coupling is eQVzz, for the ground level's tabulated quadrupole moment Q of +903 mb (Stone, IAEA, INDC(NDS)-0833, 2021).", "The isomer shift is against EuF₃, from the density at the nucleus by a straight line that is fitted to the measured shifts of 26 sites. It spreads the shifts of Eu(II) about half as widely again as they are measured. For Eu(III) it has held only in oxides and a fluoride. Beside Cl and Br, r²SCAN left that ion partly divalent, and its shift 4 mm/s too low. We haven't compared this nucleus's calculated couplings with measured ones.", "Spin–orbit coupling is left out, which can move the gradients at and beside Eu. In our tests it moved some heavy elements' by next to nothing, and Bi's in Bi₂Se₃ by over half.", "The gradients are those of the magnetic state, whose order, uneven filling of the orbitals or slight distortion can give a site a gradient or an asymmetry that the structure's symmetry forbids.", "In a metal, Eu that is really trivalent or of intermediate valence can come out too nearly divalent, with a shift that is several mm/s too low.", "The remaining notes are on the crystal's structure and ground state.", "r²SCAN puts Eu's filled 4f levels too high, which narrows the gap of a compound of divalent Eu or closes it, and its volume can be 5% too small. It also binds trivalent Eu too weakly, by about 0.6 eV for each Eu atom beyond its usual error, in our test against measurement."], "caution": "The crystal's structure or ground state is in some doubt; see the notes after the results.", "values": {"sites": {"Eu": {"isomer_shift_mm_per_s": -7.2, "quadrupole_coupling_mm_per_s": -25.4, "Vzz_1e21_V_per_m2": -20.2, "asymmetry": 0, "Vzz_axis": "along ⟨100⟩ (towards a neighbouring O)"}}}, "structure": {"cell": {"a": 5.003}, "sites": [["Eu", "3c", 0, 0.5, 0.5], ["Cd", "1a", 0, 0, 0], ["O", "1b", 0.5, 0.5, 0.5]], "relaxed_in": "r²SCAN+rVV10", "starting_structure": "a calculated one from the Alexandria database"}, "ground_state": {"method": "r²SCAN+rVV10", "program": "dft", "energy_above_hull_meV_per_atom": 0, "magnetic_order": "ferromagnetic"}, "notes_on_the_results": {"notes": ["No hyperfine field is given, since in our tests at Eu and Gd its contact part was 3 to 8 times the whole measured field.", "The remaining notes are on the crystal's structure and ground state.", "r²SCAN+rVV10 can choose the wrong magnetic order in a metal."]}, "run_times": {"this_property": ["r²SCAN+rVV10 single point with electric field gradients (5 atoms, 3,456 k-points, spin-polarised): 24 s on 16 vCPUs (AMD EPYC).", "r²SCAN+rVV10 single point with electric field gradients (5 atoms, 1,458 k-points, spin-polarised): 39 s on 4 vCPUs (AMD EPYC).", "Together these used 9.0 vCPU-minutes."]}}